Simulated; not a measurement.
{"material": "amorphous SiO₂/largely crystalline HfO₂ with an oxide layer of 75% Ti and 25% V", "family": "dipole layers between amorphous silica and largely crystalline hafnia", "design": {"dopant": "V", "codopant": "Ti", "share": 75}, "added_cations_1e14_per_cm2": {"Ti": 5.44, "V": 1.81}, "method": "Learned potentials made this structure. NEP89 quenched the two films, and PET-MAD relaxed them, and then, with every mass set to 25 u, melted the middle of the stack at 5000 K, held it at 3200 K for 4.5 ps, cooled it to 1400 K in 9 ps and then to 100 K, and relaxed it. r²SCAN at 500 eV (PAW, Γ point, dipole correction) then relaxed it for up to 12 steps, towards 0.12 eV/Å. Atoms tagged 0 stayed where the potentials put them, and those tagged 2 moved as one body. The undoped stacks' and crystalline oxides' values were calculated beforehand in the DFT code, with the same PAW files. A threshold shift is the vacuum step of a blank, which is the same stack with a layer of HfO₂, less this stack's.", "check_against_measurements": "This method missed its check: for six elements, differences between mean shifts were 0.32 V off, where 0.25 was allowed and predicting no change gives 0.44. That supports a large change's direction, and not its size. The other quantities are unchecked. Measured with Ti alone, in other stacks: about +0.25 V for 1 nm of its oxide (Maeng et al., Applied Physics Letters 96, 082905, 2010). No measured shift was compared for V.", "limits": "There is no silicon channel, gate metal or fixed charge, and the layer was put at the interface by hand. The potentials have no explicit long-range electrostatics. PET-MAD's energies favour large dipoles more than r²SCAN's do, so it probably exaggerates differences between layers. The slab's free faces can set its gap. The melt's height is fixed by an assumed volume for each oxide, which the added thickness mostly repeats.", "note": "This is one small glass. Its step scatters from glass to glass by 0.6 to 1.2 V, depending on the layer, so only the mean of many is a prediction. A state's shares are as the DFT code divides it among the atoms, and another division would give other shares.", "zero_of_the_shifts": "The blank only adds HfO₂ to HfO₂, which should shift nothing, yet its vacuum step lies 0.26 ± 0.05 V from that of the stack with no layer, for an unknown cause. So the zero of these shifts is unsure by about that much, and those from the blank were mostly more negative than the measured ones. This layer's mean shift is negative from the blank and positive from the stack with no layer, so the calculation doesn't show which way it moves a threshold.", "threshold_shift_of_all_cells_V": {"mean": -0.18, "standard_error": 0.066, "cells": 126, "mean_from_the_stack_with_no_layer": 0.095}, "r2SCAN": {"vacuum_step_hafnia_less_silica_eV": -1.807, "slab_gap_eV": 2.443, "highest_filled_state_shares": {"O": 0.95, "Si": 0.01, "Hf": 0.02, "Ti": 0.02, "V": 0.0}, "lowest_empty_state_shares": {"O": 0.25, "Si": 0.0, "Hf": 0.03, "Ti": 0.0, "V": 0.72}, "threshold_shift_V": 0.181, "largest_force_left_eV_per_angstrom": 0.086, "dopants": {"Ti": {"effective_coordination_number": 4.44, "oxygen_bond_angstrom": 1.884, "share_of_its_oxygens_on_Si": 0.35, "share_of_its_oxygens_on_Hf": 0.52}, "V": {"effective_coordination_number": 3.86, "oxygen_bond_angstrom": 1.721, "share_of_its_oxygens_on_Si": 0.0, "share_of_its_oxygens_on_Hf": 0.75}}, "Si_O_Si_bridges": 44, "oxygens_on_one_Si": 8, "O_O_bonds": 0}, "structure_from_the_learned_potentials": {"cell_angstrom": [10.5, 10.5, 29.0], "elements": "O Si O O O O O O O O O O O Si Si Si O O Si Si O O O O Si Si O Si Si O Si O Si O O O O Si O Si Si O O O Si O O O O O Si O O O O O O O Si O Si O Si O O Si Si Si Si O O O O Hf O O O Hf O O O Hf O O Hf O O Hf Hf O O Hf O O O O Hf O O O O Hf Hf O Hf O Hf Hf O Hf O O O Hf O O Hf O O Hf O O O Hf Hf O Hf O O O O Hf Hf O O Hf O O O O O Hf O O O O O O O O Ti Ti O O O O O O V O V O Ti O O Ti O Ti Ti", "tags": "1001100011101111001100100000111001101100011111010110100111100001110011001211212221112211222111111221212222212112122211212211211122122112211122211111111111111111111111111", "positions_angstrom": [[7.228, 9.059, 11.363], [8.002, 7.991, 5.946], [7.133, 3.147, 7.317], [7.972, 6.579, 9.414], [1.031, 6.333, 10.468], [8.863, 3.274, 5.41], [6.727, 7.056, 5.56], [1.797, 2.548, 8.396], [9.434, 7.514, 11.852], [5.268, 3.44, 11.583], [3.139, 7.843, 9.737], [3.029, 1.208, 6.482], [9.541, 10.197, 11.818], [5.852, 9.838, 11.808], [9.419, 3.339, 11.592], [0.471, 6.784, 14.478], [7.755, 9.486, 5.285], [6.931, 1.698, 5.061], [4.842, 5.038, 11.456], [1.834, 8.91, 12.702], [6.109, 5.636, 7.693], [7.339, 0.576, 7.421], [10.275, 2.902, 10.286], [2.779, 5.827, 8.298], [5.842, 5.8, 6.106], [6.678, 1.872, 8.188], [9.803, 2.257, 7.865], [6.895, 0.259, 5.862], [4.397, 8.781, 9.334], [0.673, 5.996, 13.085], [10.422, 6.217, 11.665], [10.271, 7.116, 8.078], [10.006, 3.238, 6.547], [1.219, 9.096, 11.224], [5.913, 5.52, 10.34], [5.298, 10.439, 5.864], [4.89, 5.958, 12.777], [6.467, 2.363, 11.313], [10.113, 4.796, 6.993], [2.876, 5.554, 6.698], [8.895, 7.682, 8.736], [6.875, 2.062, 9.752], [7.882, 2.942, 11.837], [4.776, 9.721, 10.596], [8.595, 8.882, 12.213], [10.188, 2.598, 12.818], [8.03, 8.326, 7.531], [3.127, 0.894, 15.97], [1.516, 6.285, 6.113], [5.363, 9.07, 13.139], [10.457, 9.826, 10.505], [4.183, 9.732, 8.03], [6.118, 0.937, 12.006], [0.881, 2.665, 5.898], [4.234, 6.1, 5.975], [9.488, 8.9, 9.62], [0.952, 8.333, 14.032], [3.083, 7.94, 12.634], [2.56, 6.319, 9.84], [3.01, 3.944, 6.505], [10.464, 6.344, 6.654], [6.355, 4.455, 5.29], [4.367, 0.51, 7.068], [9.464, 4.941, 11.516], [0.506, 0.538, 9.605], [6.378, 6.387, 9.102], [2.219, 2.569, 6.816], [7.271, 3.165, 5.705], [0.374, 2.062, 9.063], [5.648, 7.815, 9.012], [9.401, 7.14, 5.648], [5.075, 1.674, 7.97], [4.224, 10.02, 20.407], [9.313, 10.171, 23.512], [4.089, 2.035, 20.253], [9.384, 9.717, 18.338], [5.812, 8.708, 22.118], [9.094, 5.705, 19.743], [2.312, 0.93, 21.932], [2.313, 3.456, 22.12], [7.563, 0.965, 23.887], [7.741, 8.405, 18.415], [3.495, 3.71, 16.455], [0.801, 7.385, 20.3], [7.562, 7.589, 22.408], [4.061, 6.215, 23.879], [3.919, 7.378, 20.241], [3.949, 3.414, 18.568], [2.313, 10.173, 23.513], [4.064, 9.023, 23.939], [9.311, 0.925, 21.928], [5.946, 0.953, 19.788], [7.449, 10.02, 19.796], [10.45, 0.877, 15.249], [7.717, 2.044, 20.114], [7.557, 7.196, 20.222], [7.552, 3.301, 17.792], [4.063, 0.965, 23.883], [2.313, 8.706, 22.121], [2.323, 2.064, 18.437], [5.813, 6.182, 21.926], [2.232, 5.969, 19.841], [4.062, 2.34, 22.412], [9.312, 3.451, 22.123], [5.813, 4.924, 23.508], [7.56, 3.775, 23.938], [4.061, 7.591, 22.41], [0.588, 3.26, 18.722], [7.562, 9.023, 23.935], [2.158, 9.738, 15.473], [9.976, 1.574, 18.118], [0.564, 3.772, 23.938], [3.997, 4.761, 20.103], [5.814, 10.174, 23.512], [9.314, 8.702, 22.12], [0.56, 6.213, 23.888], [9.327, 0.621, 19.842], [3.581, 8.514, 15.181], [9.316, 6.175, 21.927], [2.366, 0.661, 19.87], [2.307, 6.179, 21.929], [4.063, 3.774, 23.938], [0.454, 4.791, 20.096], [0.669, 8.511, 18.551], [0.562, 7.586, 22.413], [8.026, 9.336, 16.43], [5.636, 6.093, 19.745], [5.287, 10.223, 18.218], [0.563, 9.022, 23.939], [7.562, 6.216, 23.879], [7.963, 1.592, 16.701], [2.312, 4.923, 23.511], [7.561, 2.338, 22.413], [2.229, 7.008, 18.015], [0.722, 9.164, 16.66], [0.563, 2.337, 22.412], [5.812, 3.457, 22.117], [9.372, 4.219, 18.169], [4.914, 5.371, 17.887], [0.546, 2.057, 20.347], [5.815, 0.931, 21.931], [9.313, 4.922, 23.512], [0.56, 0.963, 23.883], [2.134, 4.571, 18.232], [9.478, 7.212, 18.48], [3.372, 5.261, 10.769], [1.424, 6.043, 15.565], [2.013, 2.683, 14.169], [7.326, 6.906, 17.005], [6.36, 7.072, 14.748], [2.811, 5.726, 16.659], [7.949, 7.878, 15.245], [8.283, 8.93, 13.778], [4.782, 2.402, 14.395], [2.697, 9.532, 18.469], [5.749, 2.473, 18.341], [7.241, 4.794, 19.388], [4.186, 6.128, 15.55], [4.316, 9.05, 18.996], [6.852, 4.3, 16.271], [3.44, 2.438, 15.23], [9.475, 6.86, 15.056], [0.739, 1.518, 13.753], [5.663, 7.854, 18.618], [1.915, 10.438, 13.399], [5.974, 5.868, 16.286], [0.671, 10.045, 19.968], [4.544, 7.555, 13.806], [9.25, 0.4, 16.669]]}, "structure_after_r2SCAN": {"cell_angstrom": [10.5, 10.5, 29.0], "elements": "O Si O O O O O O O O O O O Si Si Si O O Si Si O O O O Si Si O Si Si O Si O Si O O O O Si O Si Si O O O Si O O O O O Si O O O O O O O Si O Si O Si O O Si Si Si Si O O O O Hf O O O Hf O O O Hf O O Hf O O Hf Hf O O Hf O O O O Hf O O O O Hf Hf O Hf O Hf Hf O Hf O O O Hf O O Hf O O Hf O O O Hf Hf O Hf O O O O Hf Hf O O Hf O O O O O Hf O O O O O O O O Ti Ti O O O O O O V O V O Ti O O Ti O Ti Ti", "tags": "1001100011101111001100100000111001101100011111010110100111100001110011001211212221112211222111111221212222212112122211212211211122122112211122211111111111111111111111111", "positions_angstrom": [[7.356, 9.083, 11.342], [8.002, 7.991, 5.946], [7.133, 3.147, 7.317], [7.998, 6.568, 9.417], [1.11, 6.362, 10.481], [8.863, 3.274, 5.41], [6.727, 7.056, 5.56], [1.797, 2.548, 8.396], [9.549, 7.542, 11.893], [5.378, 3.478, 11.611], [3.228, 7.836, 9.742], [3.029, 1.208, 6.482], [9.658, 10.232, 11.76], [5.986, 9.872, 11.771], [9.544, 3.354, 11.627], [0.756, 6.928, 14.485], [7.755, 9.486, 5.285], [6.931, 1.698, 5.061], [4.918, 5.066, 11.474], [2.03, 9.022, 12.635], [6.109, 5.636, 7.693], [7.339, 0.576, 7.421], [10.342, 2.887, 10.302], [2.779, 5.827, 8.298], [5.842, 5.8, 6.106], [6.678, 1.872, 8.188], [9.803, 2.257, 7.865], [6.895, 0.259, 5.862], [4.465, 8.794, 9.326], [0.866, 6.094, 13.111], [10.548, 6.256, 11.714], [10.271, 7.116, 8.078], [10.006, 3.238, 6.547], [1.338, 9.135, 11.188], [5.941, 5.55, 10.331], [5.298, 10.439, 5.864], [5.013, 5.995, 12.792], [6.571, 2.399, 11.316], [10.113, 4.796, 6.993], [2.876, 5.554, 6.698], [8.895, 7.682, 8.736], [6.915, 2.093, 9.744], [8.007, 2.945, 11.839], [4.885, 9.729, 10.585], [8.727, 8.936, 12.192], [10.382, 2.657, 12.845], [8.03, 8.326, 7.531], [3.461, 1.026, 15.897], [1.516, 6.285, 6.113], [5.553, 9.123, 13.132], [10.547, 9.818, 10.455], [4.183, 9.732, 8.03], [6.225, 0.964, 11.99], [0.881, 2.665, 5.898], [4.234, 6.1, 5.975], [9.543, 8.878, 9.621], [1.183, 8.482, 14.007], [3.272, 8.038, 12.608], [2.63, 6.322, 9.846], [3.01, 3.944, 6.505], [10.464, 6.344, 6.654], [6.355, 4.455, 5.29], [4.367, 0.51, 7.068], [9.614, 4.957, 11.606], [0.552, 0.522, 9.529], [6.407, 6.397, 9.086], [2.219, 2.569, 6.816], [7.271, 3.165, 5.705], [0.384, 2.056, 9.047], [5.716, 7.842, 8.982], [9.401, 7.14, 5.648], [5.075, 1.674, 7.97], [4.73, 10.207, 20.477], [9.823, 10.343, 23.527], [4.571, 2.226, 20.258], [9.859, 9.889, 18.372], [6.323, 8.88, 22.134], [9.6, 5.898, 19.748], [2.823, 1.103, 21.947], [2.824, 3.628, 22.135], [8.074, 1.137, 23.903], [8.224, 8.584, 18.407], [3.941, 3.833, 16.448], [1.275, 7.549, 20.309], [8.072, 7.761, 22.423], [4.572, 6.388, 23.894], [4.389, 7.564, 20.256], [4.434, 3.601, 18.567], [2.824, 10.345, 23.528], [4.574, 9.196, 23.954], [9.821, 1.097, 21.944], [6.429, 1.174, 19.804], [7.905, 10.243, 19.737], [10.908, 0.985, 15.245], [8.207, 2.241, 20.166], [8.073, 7.384, 20.234], [8.033, 3.528, 17.772], [4.574, 1.137, 23.898], [2.824, 8.878, 22.136], [2.812, 2.251, 18.458], [6.324, 6.354, 21.942], [2.737, 6.159, 19.854], [4.573, 2.512, 22.428], [9.823, 3.623, 22.138], [6.324, 5.097, 23.524], [8.07, 3.947, 23.953], [4.572, 7.764, 22.425], [1.076, 3.444, 18.739], [8.072, 9.195, 23.95], [2.442, 9.897, 15.379], [10.491, 1.737, 18.133], [1.075, 3.944, 23.953], [4.5, 4.949, 20.104], [6.324, 10.346, 23.527], [9.825, 8.874, 22.135], [1.071, 6.385, 23.903], [9.802, 0.814, 19.853], [3.813, 8.607, 15.159], [9.827, 6.347, 21.942], [2.82, 0.856, 19.9], [2.818, 6.352, 21.944], [4.574, 3.947, 23.953], [0.956, 4.968, 20.107], [1.139, 8.708, 18.589], [1.073, 7.758, 22.428], [8.482, 9.51, 16.454], [6.123, 6.305, 19.739], [5.659, 10.509, 18.226], [1.074, 9.194, 23.955], [8.073, 6.388, 23.895], [8.452, 1.775, 16.745], [2.823, 5.096, 23.526], [8.072, 2.51, 22.429], [2.689, 7.205, 18.012], [1.141, 9.334, 16.688], [1.074, 2.509, 22.427], [6.323, 3.63, 22.133], [9.86, 4.39, 18.191], [5.353, 5.607, 17.886], [1.051, 2.24, 20.36], [6.326, 1.104, 21.946], [9.824, 5.095, 23.527], [1.071, 1.135, 23.899], [2.619, 4.77, 18.238], [9.957, 7.374, 18.454], [3.436, 5.276, 10.802], [1.774, 6.239, 15.557], [2.354, 2.85, 14.146], [7.653, 7.125, 17.016], [6.686, 7.205, 14.737], [3.181, 5.929, 16.662], [8.261, 8.057, 15.249], [8.474, 9.083, 13.764], [5.127, 2.527, 14.36], [3.135, 9.71, 18.569], [6.255, 2.716, 18.377], [7.727, 5.016, 19.361], [4.55, 6.255, 15.533], [4.79, 9.292, 19.05], [7.319, 4.5, 16.258], [3.799, 2.586, 15.208], [9.77, 7.017, 15.092], [1.084, 1.685, 13.715], [6.156, 8.133, 18.72], [2.163, 10.571, 13.278], [6.364, 6.028, 16.254], [1.124, 10.232, 20.019], [4.736, 7.623, 13.789], [9.712, 0.556, 16.699]]}, "run_times": ["melt and quench of 2 cells with the learned potential PET-MAD, 64 runs (169 atoms): 1,965 to 6,290 s each on 4 vCPUs (AMD EPYC, Intel Xeon).", "r²SCAN relaxation, 128 runs (169 atoms): 113 to 1,026 s each on 16 vCPUs (AMD EPYC, Intel Xeon).", "HSE06 single point, 4 runs (169 atoms): 698 to 1,092 s each on 16 vCPUs (AMD EPYC, Intel Xeon)."]}